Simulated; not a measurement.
{"formula": "YSc2RhAl3Si2", "space_group": "Amm2", "property": "electric field gradients and quadrupole couplings", "method": {"name": "r²SCAN", "program": "dft", "known_error": "In our tests on 74 crystals, 83 quadrupole couplings of various elements lay typically 10% from the measured ones, and within 25% four times in five, though small ones can be far off."}, "notes": ["The gradients are for atoms at rest. Vzz is the tensor's principal value of largest size. A coupling is the size of eQVzz/h, for the isotope's tabulated quadrupole moment Q (Stone, IAEA, INDC(NDS)-0833, 2021). A site's number counts its element's sites in the structure's order."], "caution": "Some of these results are doubtful; see the notes after them.", "values": {"sites": {"Y": {"Vzz_1e21_V_per_m2": 2.93, "asymmetry": 0.37}, "Sc": {"Vzz_1e21_V_per_m2": 1.36, "asymmetry": 0.74, "isotope": "45Sc", "quadrupole_coupling_size_MHz": 7.21, "highest_NQR_line_MHz": 1.46}, "Rh": {"Vzz_1e21_V_per_m2": 2.35, "asymmetry": 0.84}, "Al1": {"Vzz_1e21_V_per_m2": -2.96, "asymmetry": 0.59, "Vzz_axis": "along a", "isotope": "27Al", "quadrupole_coupling_size_MHz": 10.5, "highest_NQR_line_MHz": 2.98}, "Al2": {"Vzz_1e21_V_per_m2": -2.18, "asymmetry": 0.43, "Vzz_axis": "along a", "isotope": "27Al", "quadrupole_coupling_size_MHz": 7.73, "highest_NQR_line_MHz": 2.24}, "Si": {"Vzz_1e21_V_per_m2": -2.46, "asymmetry": 0.47}}}, "structure": {"cell": {"a": 4.121, "b": 11.658, "c": 6.646}, "sites": [["Y", "2a", 0, 0, 0], ["Sc", "4d", 0, 0.2086, 0.3742], ["Rh", "2a", 0, 0, 0.5666], ["Al", "2b", 0.5, 0, 0.3423], ["Al", "4e", 0.5, 0.1196, 0.6958], ["Si", "4e", 0.5, 0.1714, 0.0804]], "relaxed_in": "r²SCAN", "starting_structure": "a calculated one from the Open Quantum Materials Database"}, "ground_state": {"method": "r²SCAN", "program": "dft", "energy_above_hull_meV_per_atom": 8, "magnetic_order": "none"}, "notes_on_the_results": {"notes": ["By Löwdin's projections, Al1's p orbital along the axis of Vzz holds 0.94 electrons, and the two across it 0.69 each on average; Al2's p orbital along the axis of Vzz holds 0.95 electrons, and the two across it 0.71 each on average. These counts move charge from anions to cations, so they compare only between sites with like neighbours, and to about 0.03 electron. In our tests such counts followed large changes of a gradient, but not always those of about 10%.", "At Y, Sc, Rh and Si, a coarser mesh of k-points may change the gradient by up to a quarter, or by 0.04 × 10²¹ V/m² where it is small.", "Where the asymmetry is near 1, Vzz's sign and axis say little."]}, "run_times": {"this_property": ["r²SCAN single point with electric field gradients, 2 runs (9 atoms): 16 s (1,152 k-points) and 23 s (2,560 k-points) on 16 vCPUs (AMD EPYC).", "r²SCAN single point (9 atoms, 540 k-points): 37 s on 4 vCPUs (AMD EPYC).", "Together these used 13 vCPU-minutes."]}}